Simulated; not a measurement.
{"formula": "K3ZnF6", "space_group": "P2_1/c", "property": "magnetic ground state among collinear orders", "method": {"name": "r²SCAN", "program": "dft", "known_error": "On oxides and halides that come out as metals without a U in our tests, it told rightly whether a magnet has a net moment or is an antiferromagnet in 25 of 44, and gave moments to 32 of 38 that have no magnetic order. Its competing phases and elements may have used any of our builds. Put on one zero, their energies agreed within 0.13 meV per atom in nine of ten, but about one magnetic run in fifty ended in another state."}, "notes": ["The moments are spins alone, and a site's is that within a sphere whose radius is about 0.4 of its atom's shortest bond.", "A label such as F1 counts that element's sites, in the structure's order.", "Without a U, r²SCAN can turn an insulating oxide or halide with moments into a metal.", "r²SCAN can give a metal moments that are too large, or that the real one lacks, and can choose the wrong order."], "caution": "Some of these results are doubtful; see the notes after them.", "structure": {"cell": {"a": 6.076, "b": 6.31, "c": 10.502, "beta": 126.07}, "sites": [["K", "2a", 0, 0, 0], ["K", "4e", 0.267, 0.0509, 0.7479], ["Zn", "2d", 0.5, 0, 0.5], ["F", "4e", 0.1996, 0.0367, 0.2903], ["F", "4e", 0.2803, 0.6775, 0.0387], ["F", "4e", 0.3858, 0.2439, 0.0585]], "relaxed_in": "r²SCAN", "starting_structure": "a calculated one from the Alexandria database"}, "values": {"magnetic_order": "ferromagnetic", "kind_of_order_is_decided_in_this_method": false, "net_moment_μB_per_formula_unit": 1.0, "magnetisation_T": 0.072, "site_moments_μB": {"Zn": 0.3, "F1": 0.17, "F2": 0.1, "F3": 0.07}, "spin_polarisation_at_fermi_level_percent": -100, "whole_band_gap_of_the_insulating_spin_eV": 6.96, "list_of_orders": [{"order": "parallel spins", "energy_meV_per_magnetic_atom": 0}, {"order": "spins opposed in 2/3 of the Zn–Zn pairs at 6.07 Å, half at 6.13 Å and all at 6.31 Å", "energy_meV_per_magnetic_atom": 0.6}, {"order": "spins opposed in 2/3 of the Zn–Zn pairs at 6.07 Å, all at 6.13 Å and none at 6.31 Å", "energy_meV_per_magnetic_atom": 0.9}, {"order": "spins opposed in 1/3 of the Zn–Zn pairs at 6.07 Å, half at 6.13 Å and none at 6.31 Å", "energy_meV_per_magnetic_atom": 1.7}, {"order": "spins opposed in all of the Zn–Zn pairs at 6.07 Å, none at 6.13 Å and none at 6.31 Å", "energy_meV_per_magnetic_atom": 9.2}]}, "ground_state": {"method": "r²SCAN", "program": "dft", "energy_above_hull_meV_per_atom": 10}, "notes_on_the_results": {"notes": ["By their coarse meshes of k-points, the list's energies can be several meV off.", "The polarisation is averaged over about 0.1 eV, and is negative since it favours the minority spin.", "Another structure of this formula, one built by analogy with a form of K₃GaF₆, in space group I4/m, lies 8 meV per atom below the crystal.", "The magnetic order is undecided, since the lowest states are too close to rank with confidence. One of them has opposed spins and no net moment, and the values are for another.", "This is the lowest state found from nine collinear starts. The list's distances and energies, per Zn, are from rougher runs with fewer k-points, on the structure relaxed from parallel spins. With the full k-points, and relaxed only where that promised a gain, the best other state lies 0.6 meV per Zn higher. The list leaves out further states, from +8.1 up.", "It is a half-metal, with its gap in the majority spin."]}}